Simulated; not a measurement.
{"formula": "Zn4SeS3", "space_group": "P-43m", "property": "point defect", "of": {"defect": "N on S's site"}, "method": {"name": "HSE06 supercell at one k-point, with the atoms relaxed from where r²SCAN left them after a search in PBEsol, and corrected for its size", "program": "VASP 6.6.1, with our DFT code for the band gap and the permittivities, and pydefect 0.10.1 for the correction", "known_error": "Only two deep acceptors' levels were checked, which were 0.06 and 0.13 eV deeper than measured; those tests had no relaxation in the hybrid."}, "notes": ["Only the nearest neighbours are listed, so longer bonds may be left out.", "The remaining notes are on the crystal's structure and ground state.", "The gap in r²SCAN is typically 20 to 30% too narrow, by our tests."], "caution": "Some of these results are doubtful; see the notes after them.", "values": {"host_band_gap_eV": 3.06, "stable_charges": [1, 0, -1], "transition_levels": [{"charges": "+1/0", "above_valence_band_eV": 0.08, "below_conduction_band_eV": 2.98}, {"charges": "0/-1", "above_valence_band_eV": 0.15, "below_conduction_band_eV": 2.91, "kind": "shallow acceptor"}]}, "structure": {"cell": {"a": 5.459}, "sites": [["Zn", "4e", 0.2563, 0.2563, 0.2563], ["Se", "1a", 0, 0, 0], ["S", "3c", 0, 0.5, 0.5]], "relaxed_in": "r²SCAN", "starting_structure": "an ordered model of a disordered alloy, made by putting other elements into a structure from the Materials Project or the Crystallography Open Database and relaxing it with the learned potential PET-OMat"}, "ground_state": {"method": "r²SCAN", "program": "our DFT code", "energy_above_hull_meV_per_atom": 8, "magnetic_order": "none"}, "notes_on_the_results": {"notes": ["Charges from +3 to −1 were calculated, in a supercell of 48 atoms whose images lie 9.5 Å apart. There, at one mean-value k-point, away from Γ, VASP relaxed 20 defect structures with PBEsol, and then, with r²SCAN, the best at each charge that the defect held. A relaxation stops, often at its first step in the second functional, once it is predicted to gain under 4 meV more in the first or 8 meV in the second, and that gain is counted. One that runs out of steps may have up to 50 meV left. The size correction (after Kumagai and Oba) uses a static permittivity of 8.8.", "VASP then relaxed the perfect cell and six of the defect's structures in HSE06, on the same lattice. The perfect cell's atoms moved by up to 0.01 Å, which gained 0.00 eV, and the defect's structures were given the same moves beforehand. The valence-band top is the perfect cell's highest level, moved by r²SCAN's step from its k-point to the true top. The gap of 3.06 eV is HSE06's by our DFT code on r²SCAN's structure, plus the 0.03 eV by which relaxing widened it at the cell's k-point.", "With r²SCAN, VASP also ran the states that are stable or nearly so in a larger supercell, of 96 atoms whose images lie 13.4 Å apart, but at a charge of 0, a carrier that was held in the first cell didn't stay localised there. So they all keep the first cell's energies, of which that state's is less sure than usual.", "As the Fermi level rises through the gap, the defect's charge goes from +1 to 0, then −1. (+1/0) lies 0.08 eV above the valence-band top and 2.98 eV below the conduction-band bottom. (0/−1) is shallow: no deeper state of its hole was found, and a hydrogen-like model with a calculated band mass of 0.87 free-electron masses binds it by roughly 0.15 eV.", "Counting from the valence-band top, the study from r²SCAN's energies, in HSE06's gap of 3.03 eV on r²SCAN's structure, has (0/−1) at 0.30 eV.", "At a charge of −1, it has 4 Zn at 1.96 Å, where S had 4 Zn at 2.35 Å. At a charge of +1, it has 1 Se at 1.99 Å and 3 Zn at 2.02 Å, where S had 4 Zn at 2.35 Å, and lies 1.1 Å off the site, and one Se atom has moved 0.9 Å towards the defect's site.", "The defect's own relaxation in HSE06 gained 0.19 eV at +3, 0.05 eV at +2, 0.02 eV at +1, 0.07 eV at 0 and 0.01 eV at −1.", "A shallow level's depth isn't the hybrid's own, since the model takes its mass and permittivity from the study in r²SCAN. The level (+1/0) lies so near the valence-band top that the charge +1 may not be stable. HSE06 often makes so wide a gap too narrow, by a few tenths of an eV or, in the widest, by over 2 eV, so levels may lie further from one edge or both than is given, and one just inside the true gap may be missed."]}, "run_times": {"this_property": ["Our DFT code, r²SCAN single point (8 atoms, 54 k-points): 4 s on 4 vCPUs (AMD EPYC).", "Our DFT code, HSE06 single point with band energies (8 atoms, 54 k-points, bands at 1 k-point): 17 s on 16 vCPUs (AMD EPYC).", "Our DFT code, r²SCAN single point with band energies (8 atoms, 108 k-points, bands at 4 k-points): 7 s on 4 vCPUs (AMD EPYC).", "Our DFT code, r²SCAN DFPT Γ-point phonons, permittivity and Born charges with their ground state (8 atoms, 5×5×5 k-mesh, 5×5×5 k-mesh for the density and further k-points of its own for the field's response): 19 s on 16 vCPUs (AMD EPYC).", "pydefect, finite-size charge corrections, 30 runs: 1 to 4 s each on 4 vCPUs, summing to 72 s.", "Its runs, timed or not, include those on the perfect crystal, and the semilocal search for the defect's structures."]}}